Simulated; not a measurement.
{"formula": "RbLiNpS3", "space_group": "Cmcm", "property": "Bader charges", "method": {"name": "r²SCAN+rVV10, with Bader's analysis of the density", "program": "our DFT code", "known_error": "In our tests on over 100 crystals, our DFT code's and VASP's mean charges of an element differed by 0.01 e in the median, and by about 0.3 e at most, in perchlorates, where our DFT code's match a calculation with all the electrons."}, "notes": ["Sites are numbered by element in the order of the structure's list, and are given only where an element's atoms differ by 0.05 e or more.", "A Bader charge is not an oxidation state: in a salt it's usually smaller, and in an alloy it also counts how the atoms share the space.", "Our own script averages the atoms' charges, and gives any maximum of the density on a bond between two like atoms of a non-metal or metalloid to those atoms.", "The values leave out spin–orbit coupling.", "The remaining notes are on the crystal's structure and ground state.", "A partly filled 5f shell has several states in r²SCAN, and a calculation can end in one that is up to 0.1 eV per atom above the lowest, with another gap and another ranking of the magnetic orders.", "The ground state's moments on neptunium are the spins alone, without the orbital moments that spin–orbit coupling brings. The real moments on neptunium, and their order, may be quite different, or they may vanish.", "r²SCAN puts the filled 5f levels of neptunium too high and the empty ones too low, so the real gap may be much wider than r²SCAN's.", "r²SCAN+rVV10 can choose the wrong magnetic order, or give one to a crystal that really has none."], "structure": {"cell": {"a": 4.079, "b": 14.027, "c": 10.49}, "sites": [["Rb", "4c", 0, 0.2611, 0.25], ["Li", "4c", 0, 0.5401, 0.25], ["Np", "4a", 0, 0, 0], ["S", "4c", 0, 0.95, 0.25], ["S", "8f", 0, 0.3788, 0.5507]], "relaxed_in": "r²SCAN+rVV10", "starting_structure": "a calculated one from the Open Quantum Materials Database"}, "values": {"mean_charges_e": {"Rb": 0.83, "Li": 0.87, "Np": 2.04, "S": -1.24}, "charges_of_unlike_sites_e": {"S1": -1.3, "S2": -1.22}, "mean_basin_volumes_Å3": {"Rb": 27.6, "Li": 3.3, "Np": 19.3, "S": 33.3}}, "ground_state": {"method": "r²SCAN+rVV10", "program": "our DFT code", "energy_above_hull_meV_per_atom": 0, "magnetic_order": "antiferromagnetic"}, "run_times": {"this_property": ["Our DFT code, r²SCAN+rVV10 single point with Bader charges (24 atoms, 96 k-points, spin-polarised): 11 min on 16 vCPUs (Intel Xeon)."]}}